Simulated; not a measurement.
{"formula": "BaCuPd2F8", "space_group": "P-1", "property": "magnetic ground state among collinear orders", "method": {"name": "r²SCAN+U (U = 3 eV on Cu)", "program": "dft", "known_error": "It can choose the wrong order, or give one to a crystal that really has none, and on three antiferromagnets of divalent Cu in our tests, r²SCAN with a U made the strongest coupling 1.3 to 1.9 times the measured one. Its competing phases and elements may have used one too. Put on one zero, their energies agreed within 0.13 meV per atom in nine of ten, but about one magnetic run in fifty ended in another state."}, "notes": ["The moments are spins alone, and a site's is that within a sphere whose radius is about 0.4 of its atom's shortest bond.", "A label such as F2 counts that element's sites, in the structure's order.", "In our tests on five chlorides and bromides, the gap in r²SCAN with a U was up to 1.5 eV too narrow. We have tested no fluoride, whose gap may be several eV too narrow.", "Where Cu is beyond divalent, the gap and the moments can be false: r²SCAN with a U gave both to LaCuO₃, whose films are paramagnetic metals (Wang et al., arXiv:2504.07369, 2025)."], "caution": "Some of these results are doubtful; see the notes after them.", "structure": {"cell": {"a": 4.509, "b": 5.116, "c": 7.894, "alpha": 81.09, "beta": 93.41, "gamma": 85.85}, "sites": [["Ba", "1a", 0, 0, 0], ["Cu", "1b", 0, 0, 0.5], ["Pd", "2i", 0.4505, 0.4663, 0.2874], ["F", "2i", 0.1289, 0.7339, 0.3123], ["F", "2i", 0.202, 0.7951, 0.7257], ["F", "2i", 0.319, 0.2174, 0.4801], ["F", "2i", 0.4442, 0.2804, 0.911]], "relaxed_in": "r²SCAN+U (U = 3 eV on Cu)", "starting_structure": "a calculated one from the Alexandria database"}, "values": {"magnetic_order": "antiferromagnetic", "kind_of_order_is_decided_in_this_method": true, "net_moment_μB_per_formula_unit": 0.0, "site_moments_μB": {"Cu": [0.78, -0.78], "F2": [0.03, -0.03], "F3": [0.05, -0.05]}, "list_of_orders": [{"order": "the ground state's order (spins opposed in none of the Cu–Cu pairs at 4.51 Å, all at 5.12 Å and none at 7.89 Å)", "energy_meV_per_magnetic_atom": -0.7}, {"order": "spins opposed in none of the Cu–Cu pairs at 4.51 Å, all at 5.12 Å and all at 7.89 Å", "energy_meV_per_magnetic_atom": -0.7}, {"order": "spins opposed in none of the Cu–Cu pairs at 4.51 Å, none at 5.12 Å and all at 7.89 Å", "energy_meV_per_magnetic_atom": 0.0}, {"order": "parallel spins", "energy_meV_per_magnetic_atom": 0}, {"order": "spins opposed in all of the Cu–Cu pairs at 4.51 Å, none at 5.12 Å and all at 7.89 Å", "energy_meV_per_magnetic_atom": 0.0}]}, "ground_state": {"method": "r²SCAN+U", "program": "dft", "energy_above_hull_meV_per_atom": 65}, "notes_on_the_results": {"notes": ["By their coarse meshes of k-points, the list's energies can be several meV off.", "The lowest orders that were compared lie within 1 meV per magnetic atom of each other, so in this method the crystal would order only below about 10 K, if at all, unless other pairs of spins couple more strongly.", "Spins are parallel out to 4.51 Å, and opposed in all of the Cu–Cu pairs at 5.12 Å and in all at 6.57 Å. The spins form alternating (010) layers, 5.0 Å apart.", "This is the lowest state found from 13 collinear starts. The list's distances and energies, per Cu, are from rougher runs with fewer k-points, on the structure relaxed from parallel spins. With the full k-points, and relaxed only where that promised a gain, this state lies 0.7 meV per Cu below parallel spins. Relaxing this order promised next to no gain, so its structure is the one to which the parallel start relaxed. The list leaves out further states, from 0.0 up.", "The electrons with a U may settle in several states, and this is the lowest that a search found in this cell."]}}